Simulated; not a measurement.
{"series": "Loss of MeCp from M(MeCp)(C4H6) as a radical, in the gas", "what_changes": "the central atom, M", "about": "These values are gathered from the members' own records, and the series may have further members that aren't given here. A pair of members is compared in the methods that have both. The methods disagree on it if two put it in opposite orders, each by more than any stated margin, and it's otherwise too close to tell if one is within that margin. Signs are counted likewise. A percentage is null where the mean size is within the margin. Agreement between methods doesn't show that they're right.", "quantities": [{"quantity": "the reaction's enthalpy at 298 K, in kJ/mol", "methods_and_checks": ["Single points, in Gaussian bases, on PBE0-D3(BJ) structures, with shared vibrational and spin–orbit terms. CCSD(T) is in a triple-zeta basis, with MP2's correction to quadruple zeta. A member may never have been made. The check that follows covers only the members that are marked as within it. On 30 measured transition metals' bond enthalpies (nearly all to F, Cl or methyl, and none of them to Zr or Hf), ωB97M-V is off by a mean of 18 kJ/mol (4.8%), and passes the marks that were set beforehand."], "members": [{"member": "Co(MeCp)(C4H6)", "note": "ωB97M-V's reaction energy is 97 kJ/mol below CCSD(T)'s 491 (both electronic), so the main value is unsure. The methods disagree on the spin of Co(C4H6): the broken-symmetry doublet (a mixture of spins, with ⟨S²⟩ = 1.08 in ωB97M-V) is lower in ωB97M(2). Every value is for the quartet. CCSD(T) is unsure for Co(MeCp)(C4H6), whose T1 diagnostic is 0.044. CCSD(T) is unsure for Co(C4H6), whose T1 diagnostic is 0.067. Its own record has more doubts.", "ωB97M-V": 376.5, "PBE0-D3(BJ)": 355.9, "r²SCAN-D4": 408.1, "ωB97M(2)": 596.9, "CCSD(T)": 473.8}, {"member": "Rh(MeCp)(C4H6)", "note": "ωB97M-V's reaction energy is 43 kJ/mol below CCSD(T)'s 473 (both electronic), so the main value is unsure. Its own record has more doubts.", "ωB97M-V": 415.1, "PBE0-D3(BJ)": 419.0, "r²SCAN-D4": 424.7, "ωB97M(2)": 472.8, "CCSD(T)": 458.0}, {"member": "Ir(MeCp)(C4H6)", "ωB97M-V": 527.3, "PBE0-D3(BJ)": 515.0, "r²SCAN-D4": 490.4, "ωB97M(2)": 560.8, "CCSD(T)": 528.8}], "agreement": {"margin": 4.0, "all methods": {"on_each_member's_sign": {"agree": 3, "disagree": 0}, "on_each_pair's_order": {"agree": 1, "disagree": 2}}, "PBE0-D3(BJ) against ωB97M-V": {"on_each_member's_sign": {"agree": 3, "disagree": 0}, "on_each_pair's_order": {"agree": 3, "disagree": 0}, "mean_difference": -9.67, "mean_absolute_difference_as_percent_of_the_mean_size": 2.8, "mean_absolute_difference_in_changes_between_members_as_percent_of_their_mean_size": 16.2}, "r²SCAN-D4 against ωB97M-V": {"on_each_member's_sign": {"agree": 3, "disagree": 0}, "on_each_pair's_order": {"agree": 3, "disagree": 0}, "mean_difference": 1.43, "mean_absolute_difference_as_percent_of_the_mean_size": 5.9, "mean_absolute_difference_in_changes_between_members_as_percent_of_their_mean_size": 45.4}, "ωB97M(2) against ωB97M-V": {"on_each_member's_sign": {"agree": 3, "disagree": 0}, "on_each_pair's_order": {"agree": 1, "disagree": 2}, "mean_difference": 104.0, "mean_absolute_difference_as_percent_of_the_mean_size": 23.6, "mean_absolute_difference_in_changes_between_members_as_percent_of_their_mean_size": 123.9}, "CCSD(T) against ωB97M-V": {"on_each_member's_sign": {"agree": 3, "disagree": 0}, "on_each_pair's_order": {"agree": 2, "disagree": 1}, "mean_difference": 47.2, "mean_absolute_difference_as_percent_of_the_mean_size": 10.7, "mean_absolute_difference_in_changes_between_members_as_percent_of_their_mean_size": 63.5}}}]}